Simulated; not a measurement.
{"formula": "Mg2SiO4", "space_group": "Pnma", "property": "vacancy", "of": {"defect": "Mg vacancy", "site": ["Mg", "4a", 0, 0, 0], "charge": 0}, "method": {"name": "r²SCAN supercell, relaxed in a fixed cell", "program": "our DFT code", "known_error": "In 25 pure metals the vacancy's energy was 0.3 eV from the measured one on average and up to 1.1 eV off, and five vacancies other than O's in compounds with a gap were 0.2 to 1.1 eV too low; no alloy or metallic compound was checked, and of magnetic compounds only two oxides, whose O vacancies were 0.3 and 0.9 eV too high."}, "notes": ["It is in a supercell of 112 atoms that repeats every 11.2 Å.", "In the compound the chemical potential of Mg is at most its element's, and wherever it is lower, the vacancy costs less by as much.", "Only the neutral defect was calculated, though in a crystal with a gap a charged one may cost less.", "An element's sites are numbered in the order in which the structure lists them.", "The remaining notes are on the crystal's structure and ground state.", "The gap in r²SCAN is typically 20 to 30% too narrow, by our tests."], "caution": "Some of these results are doubtful; see the notes after them.", "structure": {"cell": {"a": 10.184, "b": 5.974, "c": 4.752}, "sites": [["Mg", "4a", 0, 0, 0], ["Mg", "4c", 0.2232, 0.25, 0.4913], ["Si", "4c", 0.4062, 0.25, 0.9259], ["O", "4c", 0.0535, 0.25, 0.7221], ["O", "4c", 0.4085, 0.25, 0.2659], ["O", "8d", 0.163, 0.5326, 0.2764]], "relaxed_in": "r²SCAN", "starting_structure": "a measured one from the Crystallography Open Database"}, "values": {"formation_energy_with_its_atom_put_in_its_element_eV": 9.51, "the_same_with_no_atom_moved_eV": 10.15, "element_as": "hcp Mg (space group P6_3/mmc)", "change_of_net_moment_muB": 2.0}, "ground_state": {"method": "r²SCAN", "program": "our DFT code", "energy_above_hull_meV_per_atom": 0, "magnetic_order": "none"}, "notes_on_the_results": {"notes": ["Of the sites that DFT relaxed, the cheapest is Mg1.", "Relaxing moves the nearest atoms: 6 O by 0.12 Å outwards on average.", "The crystal's gap in r²SCAN is 5.66 eV, and the vacancy leaves 2.0 empty states in it, about 0.3 eV above the valence band.", "Many real oxides, nitrides and halides trap a hole on one or two anions beside a cation's vacancy, and a functional without exact exchange tends to spread it. So such a vacancy's empty levels may lie much deeper in the gap, and nothing here shows that it is a shallow acceptor.", "A learned potential (PET-OMat) gave DFT its first guess, and found no other low minimum by pushing the atoms around this vacancy. Four further starting structures for DFT, on one of the sites, had a new bond between two of the vacancy's anions. Those gave no clearly lower form. Also relaxed: Mg1 from a starting structure with bonded anions, 1.16 eV higher (its largest move is O's 0.81 Å, its shortest new contact is O–O at 1.51 Å and its highest filled level lies about 0.5 eV above the valence band); Mg1 from a starting structure with bonded anions, 1.71 eV higher (its largest move is O's 0.98 Å, its shortest new contact is O–O at 1.58 Å and its highest filled level lies about 0.9 eV above the valence band); Mg1 from a starting structure with bonded anions, 2.57 eV higher (its largest move is O's 1.26 Å, its shortest new contact is O–O at 1.55 Å and its highest filled level lies about 0.8 eV above the valence band); Mg1 from a starting structure with bonded anions, 2.63 eV higher. A further site was relaxed only with that potential, which puts Mg2 higher, though it can misrank them.", "The remaining notes are on the crystal's structure and ground state.", "Only estimates put some other structures of this formula higher, so one may still be lower. They rest partly on a stored DFT result in ABINIT's r²SCAN, shifted by a fit to the scale of our DFT code's r²SCAN, and partly on structures that a learned potential relaxed, and DFT didn't."]}, "run_times": {"this_property": ["The learned potential PET-OMat, relaxations of a supercell with a vacancy (111 atoms, 2 defect positions): 3.6 min on 16 vCPUs (AMD EPYC).", "Our DFT code, r²SCAN relaxation in a fixed cell, 7 runs (4 k-points): from 25 s (111 atoms, 5 steps) to 66 s (111 atoms, 10 steps) on 16 vCPUs (AMD EPYC), summing to 5.0 min.", "Our DFT code, r²SCAN single point, 14 runs (111 atoms, spin-polarised): from 31 s (4 k-points) to 84 s (16 k-points) on 16 vCPUs (AMD EPYC), summing to 9.2 min.", "Our DFT code, r²SCAN single point, 2 runs (28 atoms): 8 s (16 k-points) and 15 s (64 k-points) on 4 vCPUs (Intel Xeon 6975P-C).", "Together these used 4.8 vCPU-hours.", "Its runs, timed or not, include those on the perfect crystal, but not any shared ones behind its element's energy."]}}